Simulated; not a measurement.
{"material": "amorphous Ta₆₁Zr₂₆N₁₃", "nominal_atomic_percent": {"N": 13.0, "Ta": 61.0, "Zr": 26.0}, "how_its_cells_were_made": "The learned potential PET-MAD-S 1.6 cooled 6 melts of about 100 atoms (starting temperature 4400 to 4500 K) at 99 to 300 K/ps, with its pressure corrected to DFT's, to 45% of their starting temperature, and then to 300 K in a few ps. VASP, in r²SCAN at one k-point, without spin, then relaxed each glass's atoms and volume at 0 K. Springs keep nitrogen atoms from pairing while a cell is hot, so a real melt might lose that nitrogen as gas. So fast a quench leaves more disorder than a real glass has, and the composition may really crystallise or unmix.", "cells": 6, "density": {"method": "The volume that VASP's r²SCAN gave after the learned potential's quench.", "known_error": "Against 31 measured amorphous metals it was 3% high on average, and its root-mean-square error in a change was 9%.", "g_per_cm3": 12.5}, "resistivity": {"method": "Calculated by the Kubo–Greenwood formula, in r²SCAN without spin, by our plane-wave PAW DFT code, at 500 eV on a shifted 3×3×3 mesh. The formula's delta function is broadened to a half-width of 0.1 eV at 1/e of its height. The cells' conductivities are averaged over the axes and then over the cells. The structure is VASP's relaxed one, with no thermal motion, so the temperature enters only by the Fermi function. Spin–orbit coupling, localisation beyond the cell, and a real sample's impurities, voids and surfaces are left out.", "known_error": "It narrowly missed our bar on 93 measured amorphous metals with under 40% of Mn, Fe and Co. It was about 10% low on average, and the root-mean-square error of the logarithm was 26% (32% among films), against 53% for one constant. By a split made afterwards, the 71 that are based on transition metals give 21% against 28%, with 83% of clearly different pairs in the right order, where our bar is 85%. All ten that measure over 300 µΩ cm came out at 0.4 to 0.7 of that. Only one of the 93 held nitrogen, and none was a boride or phosphide of an early transition metal.", "numerical_tests": "In tests on other cells, a 4×4×4 mesh moved seven resistivities by −2 to +7%. In PBEsol, 200 atoms moved three glasses' by about 1%, and raised a better conductor's by 19%. Our own sum on VASP's matrix elements agreed within 3% in three cells, in r²SCAN and PBEsol.", "cautions": ["Some of these results are doubtful; see the notes after them."], "at_300_k_microohm_cm": 175.0, "its_standard_error_over_the_cells": 3.0, "by_cell_microohm_cm": {"1": 175.0, "2": 170.0, "3": 163.0, "4": 187.0, "5": 174.0, "6": 180.0}, "at_other_broadenings_microohm_cm": {"0.05 eV": 180.0, "0.2 eV": 169.0, "0.4 eV": 161.0}, "notes_on_the_results": {"cautions": ["In cell 3, Bragg reflections are stronger than in most of our glasses, and such partial order can lower the resistivity.", "In cells 4 and 6, the program found no broadening at which the conductivity is level at 300 K.", "Among the checked alloys that were calculated at 100 to 200 µΩ cm, one constant did as well as this method (22%), so a small difference from another such alloy may not be real."]}}, "thermal_conductivity": {"method": "The electrons' part is from the same Kubo–Greenwood sums, in r²SCAN without spin, by our plane-wave PAW DFT code. The vibrations' part is by the harmonic theory of Allen and Feldman, in r²SCAN without spin, by our plane-wave PAW DFT code. That relaxed the atoms of cells 1 and 2 again, and found the force constants by perturbation theory, at 500 eV and Γ with the levels smeared by 0.2 eV. They were interpolated to 4×4×4 wavevectors, and the theory's delta function was given a standard deviation of 0.46 to 0.47 meV. The structure is frozen at every temperature. Anharmonicity and the long free paths of sound waves are left out.", "known_error": "It failed our check on 17 totals from laboratories, with a root-mean-square error of the logarithm of 44%, against 42% for a guess from one resistivity for all. Without one paper's three Fe–Sn films, whose values are indirect, those are 27 and 39%. By a split made afterwards, the seven non-magnetic ones, all bulk glasses of Zr or Pd, give 9 and 15%, but are too few to judge by. The electrons' part has the resistivity's error. In five non-magnetic glasses the vibrations' part was 0.4 to 0.8 of what the measured total leaves after the Wiedemann–Franz law. Only room temperature was compared.", "cautions": ["Some of these results are doubtful; see the notes after them."], "total_at_300_k_w_per_m_k": 4.67, "electrons_part_at_300_k_w_per_m_k": 4.2, "their_lorenz_number_v2_per_k2": 2.45e-08, "vibrations_part_at_300_k_w_per_m_k": 0.46, "total_by_temperature_w_per_m_k": {"100 K": 1.79, "150 K": 2.53, "200 K": 3.25, "250 K": 3.96, "300 K": 4.67, "400 K": 6.11, "500 K": 7.58, "600 K": 9.08}, "notes_on_the_results": {"cautions": ["In cell 1, some interpolated modes away from Γ are imaginary, and are left out."]}}, "thermopower": {"method": "The same Kubo–Greenwood sums, in r²SCAN without spin, by our plane-wave PAW DFT code.", "known_error": "It isn't converged in the mesh or the broadening, and halving or doubling that flipped its sign in about a third of 270 alloys. In three papers' nine glasses, eight of them based on Ca or Ga, its sign was right, and its root-mean-square error was 4 µV/K, against 6 for guessing zero. It didn't follow their changes with composition.", "at_300_k_microvolt_per_k": 2.5, "its_standard_error_over_the_cells": 0.7, "at_other_broadenings_microvolt_per_k": {"0.05 eV": 4.5, "0.2 eV": 2.0}}, "density_of_states": {"method": "Our sums over the same levels, in r²SCAN without spin, by our plane-wave PAW DFT code, each broadened by exp(−x²/s²) with s = 0.15 eV, and counting both spins.", "known_error": "It wasn't checked against measurements. A measured Sommerfeld coefficient is larger than the bare one, by the electrons' coupling to vibrations and spins.", "at_the_fermi_level_per_ev_and_atom": 0.76, "bare_sommerfeld_coefficient_mj_per_k2_and_mole_of_atoms": 1.8, "by_depth_below_the_fermi_level_per_ev_and_atom": {"0.5 eV": 0.94, "1 eV": 1.07, "1.5 eV": 1.11, "2 eV": 0.96, "2.5 eV": 0.82, "3 eV": 0.72, "3.5 eV": 0.54, "4 eV": 0.36, "4.5 eV": 0.27, "5 eV": 0.35, "5.5 eV": 0.4, "6 eV": 0.42, "6.5 eV": 0.36, "7 eV": 0.23, "7.5 eV": 0.03, "8 eV": 0.0}}, "thermodynamics": {"method": "Our harmonic sums over the modes of cells 1 and 2, in r²SCAN without spin, by our plane-wave PAW DFT code, at constant volume and with no part for electrons or spins.", "known_error": "They weren't checked against measurements. They leave out anharmonicity, expansion, the glass transition and the configurational entropy.", "heat_capacity_j_per_g_k": {"100 K": 0.12, "150 K": 0.143, "200 K": 0.156, "250 K": 0.164, "300 K": 0.169, "400 K": 0.175, "500 K": 0.178, "600 K": 0.179}, "vibrational_entropy_at_300_k_j_per_k_and_mole_of_atoms": 35.7, "zero_point_energy_mev_per_atom": 33.2}, "notes_on_the_results": {"remarks": ["3 of the 6 melts showed Bragg peaks at first, and ended amorphous only when cooled again, faster."]}, "run_times": ["r²SCAN ground state and Kubo–Greenwood sums in our DFT code, 6 runs (100 atoms): 340 to 498 s each on 16 vCPUs (AMD EPYC).", "r²SCAN relaxation, perturbation theory and Allen–Feldman sums in our DFT code, 2 runs (100 atoms): 838 to 855 s each on 16 vCPUs (AMD EPYC)."]}